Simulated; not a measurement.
{"series": "Capture at the levels of Nb_Hf–v_Hf in monoclinic HfO₂", "what_changes": "the charge", "about": "These values are gathered from the members' own records, and the series may have further members that aren't given here. A pair of members is compared in the methods that have both. The methods disagree on it if two put it in opposite orders, each by more than any stated margin, and it's otherwise too close to tell if one is within that margin. Signs are counted likewise. A percentage is null where the mean size is within the margin. Agreement between methods doesn't show that they're right.", "quantities": [{"quantity": "the level above the valence band, in eV", "methods_and_checks": ["DFT, in supercells of 120 to 224 sites, with the screened hybrid HSE06, r²SCAN with 1/ε∞ of exact exchange (DD-r²SCAN), the middle-range hybrid HISS and plain r²SCAN. Each has its own band edges and its own curves, along the line between the two charges' minima. A small v is a vacancy. HSE06's levels passed their lab check, missing 55 measured ones, mostly in Si, Ge and GaN, by 0.13 eV on average (10% of the gap), while HISS's and r²SCAN's failed it. HSE06's differences within a host missed by 0.14 eV, nearly their own mean size, its only three in oxides were about 0.4 eV too shallow, and no gate oxide or silicon nitride was checked."], "members": [{"member": "(+1/0)", "note": "0 is never the stable charge. Its own record has further notes.", "HSE06": 1.89, "DD-r²SCAN": 2.15, "HISS": 2.4, "r²SCAN": 1.01}, {"member": "(-1/-2)", "note": "-1 is never the stable charge. -2 is never the stable charge. Its own record has further notes.", "HSE06": 1.68, "DD-r²SCAN": 1.85, "HISS": 2.09, "r²SCAN": 0.75}, {"member": "(-2/-3)", "note": "-2 is never the stable charge.", "HSE06": 1.66, "DD-r²SCAN": 2.19, "HISS": 2.3, "r²SCAN": 0.9}], "agreement": {"margin": 0.03, "all methods": {"on_each_member's_sign": {"disagree": 0}}, "DD-r²SCAN against HSE06": {"on_each_member's_sign": {"disagree": 0}, "mean_difference": 0.32, "mean_absolute_difference_as_percent_of_the_mean_size": 18.4, "mean_absolute_difference_in_changes_between_members_as_percent_of_their_mean_size": 156.5}, "HISS against HSE06": {"on_each_member's_sign": {"disagree": 0}, "on_each_pair's_order": {"disagree": 0}, "mean_difference": 0.52, "mean_absolute_difference_as_percent_of_the_mean_size": 29.8, "mean_absolute_difference_in_changes_between_members_as_percent_of_their_mean_size": 100.0}, "r²SCAN against HSE06": {"on_each_member's_sign": {"disagree": 0}, "on_each_pair's_order": {"disagree": 0}, "mean_difference": -0.857, "mean_absolute_difference_as_percent_of_the_mean_size": 49.1, "mean_absolute_difference_in_changes_between_members_as_percent_of_their_mean_size": 73.9}}}, {"quantity": "the mean of the two charges' relaxation energies, in eV", "methods_and_checks": ["DFT, in supercells of 120 to 224 sites, with the screened hybrid HSE06, r²SCAN with 1/ε∞ of exact exchange (DD-r²SCAN), the middle-range hybrid HISS and plain r²SCAN. Each has its own band edges and its own curves, along the line between the two charges' minima. A small v is a vacancy. These missed their lab check: 20 in HSE06, mostly in GaN, were too large by 0.17 eV on average (53% of their mean), as an offset and not a factor, though changes within a host were good to 28%."], "members": [{"member": "(+1/0)", "note": "0 is never the stable charge. Its own record has further notes. In r²SCAN the relaxation energy of Nb_Hf–v_Hf(+1) is from a calculated point that the curves leave out, where the carrier has partly spread.", "HSE06": 2.78, "DD-r²SCAN": 2.92, "HISS": 3.04}, {"member": "(-1/-2)", "note": "-1 is never the stable charge. -2 is never the stable charge. Its own record has further notes. HSE06's, DD-r²SCAN's and HISS's rest on an extended curve. In r²SCAN the relaxation energy of Nb_Hf–v_Hf(-1) is from a calculated point that the curves leave out, where the carrier has partly spread.", "HSE06": 3.37, "DD-r²SCAN": 3.5, "HISS": 3.79}, {"member": "(-2/-3)", "note": "-2 is never the stable charge. HSE06's and r²SCAN's rest on an extended curve.", "HSE06": 1.51, "DD-r²SCAN": 1.59, "HISS": 1.68, "r²SCAN": 1.27}]}, {"quantity": "the classical barrier to capturing an electron, in eV, where the level is in the gap and the curves give one under 2.5", "methods_and_checks": ["DFT, in supercells of 120 to 224 sites, with the screened hybrid HSE06, r²SCAN with 1/ε∞ of exact exchange (DD-r²SCAN), the middle-range hybrid HISS and plain r²SCAN. Each has its own band edges and its own curves, along the line between the two charges' minima. A small v is a vacancy. These missed their lab check: half of 16 in HSE06 were 0.12 to 2.3 eV where the measured activation energy is under 0.09, so a high one doesn't show that the real capture is slow."], "members": [{"member": "(+1/0)", "note": "0 is never the stable charge. Its own record has further notes. HSE06's, DD-r²SCAN's, HISS's and r²SCAN's rest on an extended curve.", "HSE06": 0.02, "DD-r²SCAN": 0.0, "HISS": 0.05, "r²SCAN": 0.0}, {"member": "(-1/-2)", "note": "-1 is never the stable charge. -2 is never the stable charge. Its own record has further notes. HSE06's, DD-r²SCAN's, HISS's and r²SCAN's rest on an extended curve.", "HSE06": 0.05, "DD-r²SCAN": 0.01, "HISS": 0.07, "r²SCAN": 0.02}, {"member": "(-2/-3)", "note": "-2 is never the stable charge."}]}, {"quantity": "the classical barrier to capturing a hole, in eV, where the level is in the gap and the curves give one under 2.5", "methods_and_checks": ["DFT, in supercells of 120 to 224 sites, with the screened hybrid HSE06, r²SCAN with 1/ε∞ of exact exchange (DD-r²SCAN), the middle-range hybrid HISS and plain r²SCAN. Each has its own band edges and its own curves, along the line between the two charges' minima. A small v is a vacancy. These missed their lab check: half of 16 in HSE06 were 0.12 to 2.3 eV where the measured activation energy is under 0.09, so a high one doesn't show that the real capture is slow."], "members": [{"member": "(+1/0)", "note": "0 is never the stable charge. Its own record has further notes. r²SCAN's rests on an extended curve.", "DD-r²SCAN": 0.06}, {"member": "(-1/-2)", "note": "-1 is never the stable charge. -2 is never the stable charge. Its own record has further notes. r²SCAN's rests on an extended curve."}, {"member": "(-2/-3)", "note": "-2 is never the stable charge. HSE06's, DD-r²SCAN's, HISS's and r²SCAN's rest on an extended curve.", "HSE06": 0.01, "HISS": 0.07, "r²SCAN": 0.01}]}]}